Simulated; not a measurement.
{"formula": "Mg3ZnBr8", "space_group": "R-3m", "property": "spin–orbit splittings at the band edges", "method": {"name": "r²SCAN with spin–orbit coupling", "program": "dft", "known_error": "In our tests on 11 semiconductors with no atom heavier than tellurium, r²SCAN's split-off energies were typically 5% under the measured ones (in Carrier and Wei, arXiv:cond-mat/0403409), while its gaps are usually too narrow, and its spin splittings have had only one test against measurement (Sakano et al., arXiv:1205.3005)."}, "notes": ["The bands, and so the gap, were made self-consistent with spin–orbit coupling, with no atom moved.", "The crystal has an inversion, which with time reversal keeps every level twofold, so no band's spins are split.", "The remaining notes are on the crystal's structure and ground state.", "The gap of a halide in r²SCAN+rVV10 is typically 25 to 35% too narrow, by our tests."], "values": {"r²SCAN_gap_without_the_coupling_eV": 3.83, "r²SCAN_gap_with_the_coupling_eV": 3.69, "valence_top_at": "Γ", "conduction_bottom_at": "Γ", "valence_spin_splitting_meV": 0, "valence_spin_splitting_coefficient_α_eV_Å": 0, "conduction_spin_splitting_meV": 0, "conduction_spin_splitting_coefficient_α_eV_Å": 0}, "structure": {"cell": {"a": 7.606, "c": 18.804}, "sites": [["Mg", "9d", 0.5, 0, 0.5], ["Zn", "3b", 0, 0, 0.5], ["Br", "6c", 0, 0, 0.2466], ["Br", "18h", 0.1643, 0.8357, 0.5793]], "relaxed_in": "r²SCAN+rVV10", "starting_structure": "a calculated one from the Alexandria database"}, "ground_state": {"method": "r²SCAN+rVV10", "program": "dft", "energy_above_hull_meV_per_atom": 14, "magnetic_order": "none"}, "notes_on_the_results": {"notes": ["Without the coupling, the valence edge at Γ has three levels within 48 meV. With it, the second pair of levels there lies 100 meV lower than the first, and the third 123 meV lower. The closest fit to one threefold level has a split-off energy of 104 meV, with the reverse of the coupling's sign in p orbitals. That doesn't count as a value, since without the coupling another level lies only 90 meV beyond them, and may be among those pairs.", "Without the coupling, the conduction edge isn't a threefold level that lies clear of the other bands, so it gets no split-off energy.", "The remaining notes are on the crystal's structure and ground state.", "The crystal's relaxation began in space group C2/m with 12 atoms in the primitive cell, and ended within 0.03 Å of the higher symmetry of space group R-3m."]}, "run_times": {"this_property": ["r²SCAN single point, 2 runs (12 atoms): 14 s (3×3×3 k-mesh) and 33 s (5×5×5 k-mesh) on 4 vCPUs (Intel Xeon).", "r²SCAN single point with band energies (12 atoms, 3×3×3 k-mesh, bands at 77 k-points): 7 s on 16 vCPUs (AMD EPYC).", "r²SCAN single point with band energies (12 atoms, 3×3×3 k-mesh, bands at 11 k-points): 8 s on 4 vCPUs (AMD EPYC).", "r²SCAN+SOC single point with band energies (12 atoms, 3×3×3 k-mesh, with a search for the band edges over many further k-points): 11 s on 16 vCPUs (AMD EPYC).", "Together these used 8.5 vCPU-minutes."]}}